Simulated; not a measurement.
{"formula": "HfCo2SiB", "space_group": "I4mm", "property": "optical response and colour of a metal", "method": {"name": "r²SCAN", "program": "dft", "known_error": "In our tests on 21 metals, its reflectance near 633 nm missed the measured one by 4 percentage points in the median, but by 19 to 28 in copper, TiN and AuAl₂, and in an earlier test by 38 in VN."}, "notes": ["The spectrum is that of independent particles, without local fields or spin–orbit coupling. The free electrons' damping isn't calculated, but taken as 0.1 eV. The transitions between bands are smeared by 0.1 eV, and their lifetimes, which would smooth peaks and dips, are left out.", "A reflectance is a flat surface's at normal incidence, and the colour is that of its mirror reflection in daylight. They and ε are means over polarisations. The film is free-standing and has that mean ε, and the sunlight is AM1.5G. The sphere is far smaller than the wavelength, and a value for a range is a mean over photon energy.", "The lowest plasmon is taken as the first energy at which ε₁ rises through zero with an ε₂ under 2, or under 5 if that zero is sharp. The strongest peak of energy loss can lie far higher. Over 8 eV ε₁ often grazes zero, so the plasmon can be many eV wide, and another zero could have counted. Its energy hasn't been tested against measurement.", "The remaining notes are on the crystal's structure and ground state.", "r²SCAN puts the magnetic metals Cr, Fe and Co too low in energy beside many of their compounds, so one that has been made can seem unstable, most of all where that element is among its competing phases."], "structure": {"cell": {"a": 3.581, "c": 8.963}, "sites": [["Hf", "2a", 0, 0, 0], ["Co", "4b", 0, 0.5, 0.2308], ["Si", "2a", 0, 0, 0.3762], ["B", "2a", 0, 0, 0.6147]], "relaxed_in": "r²SCAN", "starting_structure": "a calculated one from the Open Quantum Materials Database"}, "values": {"unscreened_plasma_energy_of_free_electrons_eV": 4.54, "least_unscreened_plasma_energy_over_polarisations_eV": 3.79, "polarisation_of_plasmon_and_onset": "along c", "lowest_plasmon_eV": 19.35, "interband_onset_eV": null, "reflectance_percent": {"450 nm": 45, "550 nm": 50, "633 nm": 54, "650 nm": 55}, "permittivity_at_633_nm": {"ε1": -2.7, "ε2": 20}, "interband_ε2": {"0.5 eV": 51, "0.75 eV": 35, "1 eV": 25, "1.25 eV": 25, "1.5 eV": 26, "2 eV": 19, "3 eV": 11, "5 eV": 9.4}, "plasmonic_quality_−ε1/ε2_at_633_nm": 0.13, "colour_CIELAB": {"L*": 76, "a*": 1, "b*": 6, "C*": 6}, "sunlight_absorbed_by_an_opaque_piece_percent": 43, "daylight_through_a_10_nm_film_percent": 28, "width_of_hyperbolic_range_eV": 0.0, "absorption_of_a_small_sphere_in_water_um2_per_um3": {"400 to 700 nm": 17, "700 to 1350 nm": 5.0}, "mean_interband_ε2_from_800_to_2500_nm": 31}, "ground_state": {"method": "r²SCAN", "program": "dft", "energy_above_hull_meV_per_atom": 68, "magnetic_order": "none"}, "notes_on_the_results": {"notes": ["The free electrons' plasma energy is 4.54 eV (3.8 across c and 5.7 along c). The plasmon is given for light polarised along c, where the crystal conducts best. That polarisation's ε₁ first rises through zero at 1.96 eV, but with an ε₂ of 9.0 that is too damped to count as a plasmon. The lowest zero that is sharp, or has little loss, is the plasmon at 19.35 eV.", "Up to 8 eV, the mean ε₂ of the transitions between bands has local peaks of 11 at 4.6 eV and 9.9 at 6.5 eV. For light polarised along c, the ε₂ of the transitions between bands is already over 1 at 0.3 eV, the lowest energy that is looked at, so no onset is given. A clear window, in which it stays under 1 just above the plasmon, is looked for only where the plasmon lies under 5 eV.", "At 633 nm, by axis, ε is −4.0 + 25i across c and −0.03 + 9.0i along c. Depending on the polarisation, it reflects 60% across c and 40% along c, a contrast of 20 points.", "The absorption of a small sphere of it in water has no strong, clear peak between 0.5 and 5 eV, but rises to 48 μm² per μm³ by 5 eV. The sphere's plasmon needs ε₁ near −3.5 and a small ε₂.", "From 0.72 eV to 1.82 eV, ε₁ is negative for one polarisation and positive for another, and that is the widest of several such stretches. But to count as hyperbolic it has to be larger in size than ε₂ in both, and no such range is 0.05 eV wide. Within that stretch it comes nearest at 1.16 eV, where ε is 14 + 29i across c and −29 + 19i along c."]}, "run_times": {"this_property": ["r²SCAN single point with independent-particle optics (5 atoms, 1,125 k-points, 69 bands, k·p interpolation between the k-points): 30 s on 4 vCPUs (AMD EPYC)."]}}